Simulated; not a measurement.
{"formula": "TaW2Mo", "space_group": "Imm2", "property": "electric field gradients and quadrupole couplings", "method": {"name": "r²SCAN", "program": "dft", "known_error": "In our tests on 74 crystals, 83 quadrupole couplings of various elements lay typically 10% from the measured ones, and within 25% four times in five, though small ones can be far off."}, "notes": ["The gradients are for atoms at rest. Vzz is the tensor's principal value of largest size. A coupling is the size of eQVzz/h, for the isotope's tabulated quadrupole moment Q (Stone, IAEA, INDC(NDS)-0833, 2021). A site's number counts its element's sites in the structure's order.", "Spin–orbit coupling is left out, which can move the gradients at and beside Ta and W. In our tests it moved some heavy elements' by next to nothing, and Bi's in Bi₂Se₃ by over half.", "We haven't compared a gradient at W1 and W2 with measurement, so the known error doesn't cover it."], "caution": "Some of these results are doubtful; see the notes after them.", "structure": {"cell": {"a": 3.192, "b": 4.52, "c": 9.018}, "sites": [["Ta", "2a", 0, 0, 0], ["W", "2a", 0, 0, 0.4984], ["W", "2b", 0, 0.5, 0.2453], ["Mo", "2b", 0, 0.5, 0.752]], "relaxed_in": "r²SCAN", "starting_structure": "a calculated one from the Alexandria database"}, "values": {"sites": {"Ta": {"Vzz_1e21_V_per_m2": 2.97, "asymmetry": 0.4, "isotope": "181Ta", "quadrupole_coupling_size_MHz": 228, "highest_NQR_line_MHz": 48.0}, "W1": {"Vzz_1e21_V_per_m2": 4.01, "asymmetry": 0.19}, "W2": {"Vzz_1e21_V_per_m2": -2.46, "asymmetry": 0.68}, "Mo": {"Vzz_1e21_V_per_m2": -1.33, "asymmetry": 0.38, "Vzz_axis": "along b", "isotope": "95Mo", "quadrupole_coupling_size_MHz": 0.71, "highest_NQR_line_MHz": 0.207}}}, "ground_state": {"method": "r²SCAN", "program": "dft", "energy_above_hull_meV_per_atom": 26, "magnetic_order": "none"}, "notes_on_the_results": {"notes": ["By Löwdin's projections, Mo's d orbitals hold 5.32 electrons, and dxy + dx²−y² − (dxz + dyz)/2 − dz² is +0.05, with z along the axis of Vzz. These counts move charge from anions to cations, so they compare only between sites with like neighbours, and to about 0.03 electron. A positive imbalance makes Vzz more positive, but uneven p orbitals, which aren't counted, often outweigh it.", "At Ta, W1 and W2, a coarser mesh of k-points may change the gradient by up to a quarter, or by 0.04 × 10²¹ V/m² where it is small.", "The remaining notes are on the crystal's structure and ground state.", "Another structure of this formula, one from Alexandria in space group Immm, lies 21 meV per atom below the crystal."]}, "run_times": {"this_property": ["r²SCAN single point with electric field gradients, 2 runs (4 atoms): 25 s (6,561 k-points) and 69 s (16,000 k-points) on 16 vCPUs (Intel Xeon).", "r²SCAN single point (4 atoms, 3,456 k-points): 60 s on 4 vCPUs (Intel Xeon).", "Together these used 29 vCPU-minutes."]}}